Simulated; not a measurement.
{"formula": "NiMnP2O7", "space_group": "C2", "property": "band gap and magnetic moments under pressure", "method": {"name": "r²SCAN+U (U = 2.4 eV on Ni and 1.7 eV on Mn), from cells of slightly less and more volume with the shape and atoms relaxed, at 0 K", "program": "dft", "known_error": "In our tests of r²SCAN on nine mostly stiff crystals without moments, the gap's dE/d ln V was on average 1.0 eV from the measured one and its dE/dP 7 meV per GPa, though a soft crystal's error per GPa can be many times that, and those tests say nothing of a magnet's slopes."}, "notes": ["The remaining notes are on the crystal's structure and ground state.", "In our tests on oxides, the gap in r²SCAN with a U missed measured ones by 0.5 eV on average, and was about as often too wide as too narrow.", "r²SCAN+U can choose the wrong magnetic order, or give one to a crystal that really has none."], "values": {"gap_slope_with_pressure_meV_per_GPa": 16.2, "gap_slope_with_log_volume_eV": -2.19, "least_direct_gap_slope_with_log_volume_eV": -2.28, "log_moment_slope_with_log_volume": 0.04, "hydrostatic_bulk_modulus_GPa": 135}, "structure": {"cell": {"a": 6.536, "b": 8.378, "c": 4.507, "beta": 102.61}, "sites": [["Ni", "2a", 0, 0, 0], ["Mn", "2a", 0, 0.3781, 0], ["P", "4c", 0.2157, 0.6757, 0.4094], ["O", "2b", 0, 0.6331, 0.5], ["O", "4c", 0.1265, 0.1837, 0.2872], ["O", "4c", 0.2023, 0.8316, 0.2365], ["O", "4c", 0.2461, 0.5313, 0.2155]], "relaxed_in": "r²SCAN+U (U = 2.4 eV on Ni and 1.7 eV on Mn)", "starting_structure": "a calculated one from the Materials Project"}, "ground_state": {"method": "r²SCAN+U", "program": "dft", "energy_above_hull_meV_per_atom": 0, "band_gap_eV": 3.54, "magnetic_order": "antiferromagnetic"}, "notes_on_the_results": {"notes": ["With 2% less and more volume (steps of 0.02 in ln V), and the shape and atoms relaxed, in the same magnetic order, the pressure changes by +2.83 and −2.58 GPa, which is a bulk modulus of 135 GPa. Each 1% of volume changes a by 0.34%, b by 0.39% and c by 0.32%, and the angles too.", "The r²SCAN+U gap changes by +43 meV when squeezed and by −45 meV when stretched, so dE/d ln V is −2.19 eV and dE/dP is 16.2 meV per GPa.", "The least direct gap changes by +45 meV when squeezed and by −46 meV when stretched, so its dE/d ln V is −2.28 eV and its dE/dP is 16.9 meV per GPa.", "The integral of the spin density's size, which is 0.63 μB per atom, changes by −0.08% when squeezed and by +0.08% when stretched, so d ln m/d ln V is 0.04."]}, "run_times": {"this_property": ["r²SCAN+U relaxation in a fixed cell, 7 runs (22 atoms, 144 k-points, spin-polarised): from 45 s (2 steps) to 70 s (5 steps) on 16 vCPUs (AMD EPYC), summing to 6.7 min.", "r²SCAN+U single point with band energies, 3 runs (22 atoms, 144 k-points, bands at 67 k-points, spin-polarised): 37 to 38 s each on 16 vCPUs (AMD EPYC), summing to 1.9 min.", "Together these used 2.3 vCPU-hours."]}}